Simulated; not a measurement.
{"formula": "Sn2(SO4)F2·H2O", "space_group": "P2_1/c", "property": "effective masses", "method": {"name": "r²SCAN+rVV10 without spin–orbit coupling or phonons, as the bare bands' conductivity masses, averaged over each edge's carriers at 300 K", "program": "The DFT code and BoltzTraP2 26.3.1", "known_error": "We have no test on bands as narrow as its holes', whose masses depend strongly on the functional, and whose real carriers often hop as small polarons, while in our tests the electrons' masses of 12 semiconductors were 8% off HSE06's."}, "notes": ["A carrier's mass is the harmonic mean over directions.", "The distance to the next band is the least at one k-point, among the states within 0.1 eV of the edge.", "Spin–orbit coupling on its heavy atoms can change the masses markedly.", "Coordinates of k are in the reciprocal axes of the conventional cell.", "The remaining notes are on the crystal's structure and ground state.", "The gap in r²SCAN+rVV10 is typically 20 to 30% too narrow, by our tests."], "structure": {"cell": {"a": 6.911, "b": 12.603, "c": 7.169, "beta": 90.5}, "sites": [["Sn", "4e", 0.1708, 0.1801, 0.1609], ["Sn", "4e", 0.2603, 0.0166, 0.6735], ["H", "4e", 0.4415, 0.6803, 0.452], ["H", "4e", 0.446, 0.732, 0.2512], ["S", "4e", 0.2582, 0.5857, 0.7312], ["O", "4e", 0.081, 0.5906, 0.8421], ["O", "4e", 0.2485, 0.0024, 0.0933], ["O", "4e", 0.2924, 0.6863, 0.6309], ["O", "4e", 0.4222, 0.566, 0.8652], ["O", "4e", 0.4864, 0.1806, 0.1671], ["F", "4e", 0.2418, 0.1333, 0.4589], ["F", "4e", 0.2697, 0.1627, 0.8374]], "relaxed_in": "r²SCAN+rVV10", "starting_structure": "a calculated one from the Materials Project"}, "values": {"electron_mass_mₑ": 1.3, "electron_masses_by_direction_mₑ": {"at 19° from the normal to the bc plane": 1.1, "along b": 1.2, "at 19° from c": 1.8}, "electron_density_of_states_mass_mₑ": 2.0, "effective_density_of_conduction_states_at_300_K_per_cm3": 7.1e+19, "conduction_bottom_at": "near k = (0.34, 0, −0.47)", "distance_to_the_next_conduction_band_eV": 0.0, "hole_mass_mₑ": 3.6, "hole_masses_by_direction_mₑ": {"at 21° from c": 2.9, "along b": 3.3, "at 21° from the normal to the bc plane": 5.3}, "hole_density_of_states_mass_mₑ": 3.8, "effective_density_of_valence_states_at_300_K_per_cm3": 1.8e+20, "valence_top_at": "zone-boundary point k = (0.5, 0, 0)", "distance_to_the_next_valence_band_eV": 0.0}, "ground_state": {"method": "r²SCAN+rVV10", "program": "dft", "energy_above_hull_meV_per_atom": 81, "magnetic_order": "none"}, "run_times": {"this_property": ["r²SCAN+rVV10 single point with band energies, 7 runs (48 atoms, 16 k-points): from 13 s (bands at 1 k-point) to 6.5 min (bands at 320 k-points) on 16 vCPUs, summing to 13 min.", "BoltzTraP2, band interpolation and Boltzmann transport (48 atoms, 8 bands, 544 irreducible k-points): 13 s on 4 vCPUs (Intel Xeon).", "Together these used 3.5 vCPU-hours."]}}